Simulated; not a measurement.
{"title": "A matched pair for the selective deposition of Ru: RuCp₂, with no inhibitor, on Ru(0001) and on H-terminated SiC", "precursor": "RuCp₂ [bis(cyclopentadienyl)ruthenium]", "co-reactant": "H₂ [hydrogen]", "series": ["Selective deposition: each precursor, with no inhibitor, on two surfaces. The first is bare Ru(0001), and the second is 4H-SiC(0001), with one H on each top Si atom", "Selective deposition: RuCp₂ [bis(cyclopentadienyl)ruthenium], with no inhibitor, on two surfaces. The first is bare Ru(0001), and the second is each member in turn"], "method": "Plane-wave PAW DFT, on periodic slabs. Learned potentials quenched any glass and proposed the poses and paths, and r²SCAN+rVV10 refined the lowest, so it gives the structures, bond lengths and charges. The other functionals' energies are single points on those structures, with hybrids only where the slab has a gap. A lower pose or path may exist, and only a few sorts of first reaction were searched.", "known_errors": "Such calculations failed our test of whether they predict a measured selectivity. A kinetic rule, which we fixed beforehand, turned their energies into a call of growth on one surface, on the other, or with no selectivity. It was right for 22 of 50 published cases (44%), where always saying “no selectivity” is right for 25. Of the 25 selective cases it got 6 and had 3 backwards, and it called 9 of the other 25 selective. Where all the functionals agreed it was right for 19 of 38. On 24 further cases it got 11, as does that same guess. This tests the slabs, the energies and that rule together, and says nothing of any one energy's accuracy. The simpler comparisons of rates that are given here weren't tested themselves, and neither they nor the methods' agreement should be read as a forecast of whether or where a film grows. Each surface is one small, ideal patch, which is taken to stay as it is. A rate is that of the most reactive site that was found, however scarce, so a face with few such sites can seem as reactive as one with many. Steps, grain boundaries, dirt, later reactions, the precursor's decomposition in the gas and the growth of nuclei are left out, so a ratio of first steps' rates isn't a film's selectivity. This method's transition states missed our check against measurements: r²SCAN+rVV10 put 18 of 19, mostly of small molecules on silicon and metals, lower against the gas than experiments do, and was off by 0.38 eV on average (76% of their mean size, or 3.7 decades in a rate at 250 °C), and rev-vdW-DF2 by 0.30 eV (59%). A second check judged r²SCAN+rVV10's mean errors by pass marks that we fixed beforehand. Its measurements are mostly of small molecules, and its desorptions mostly of weakly bound ones, near 200 K. The 55 free-energy barriers to desorption from metals were 22% off, mostly too high, which passes, but is no better than guessing one value for all (rev-vdW-DF2 was 30% off, mostly too low, and misses). Without Au and Ag r²SCAN+rVV10's error is 32%, which would miss. The 31 on bare oxides and graphite were 18% off, which passes (rev-vdW-DF2 was 29% off, and misses). The 20 prefactors of desorption were 1.5 decades off, mostly too high, which only just passes, but is no better than guessing one value for all. The 16 free-energy barriers to a first reaction on metals were 26% off, mostly too low, which misses (rev-vdW-DF2 was 26% off, mostly too low, and misses). The 14 free-energy barriers to a layer's decomposition on metals were 51% off, mostly too high, which misses, and is no better than guessing one value for all (rev-vdW-DF2 was 50% off, and misses). The worst was four times too high, in a perfect layer that left its fragments no free site, and 3 more layers gave no value. The 10 chances that a precursor reacts at a collision were 4.2 decades off, too high in 8, which misses, and is no better than guessing one value for all (rev-vdW-DF2 was 4.0 decades off, too high in 8, and misses). About half of those references are our estimates from the dose that saturates a face, whereas the calculation is for its best site. The 12 chances that H₂ or CH₄ reacts at a collision with a metal were 1.6 decades off, too high in 12, which passes (rev-vdW-DF2 was 1.0 decades off, too high in 10, and passes). The 43 full layers' densities were 27% off, which misses. On metals the outcome was right for 42 of 43 molecules that react on heating, and 18 of 27 that leave whole, which misses. Another 5 of its slowest cases hadn't ended. No rate was checked for a precursor of Mo, Ru or Hf, on a native oxide, or for any precursor on a layer.", "definitions": "Energies are electronic ones, in eV, with no zero-point term. A binding energy, a top and a reaction energy count from the surface and the molecule apart, and are negative where they lie lower. A reaction's top is its highest saddle, or what stands in for one, and its products may lie higher still. Its barrier is that top above the whole molecule's bound state, as it's given. No barrier was searched between that state and the gas or a path's start, so the desorption barrier is taken as the binding's size. A reaction's values are those of the site where its path was followed, and its product may lie lower at another. A table of the fastest reaction's rates takes each method's own fastest at each temperature. A star marks what is bound to the surface, and ·H a molecule or ligand that has taken up a hydrogen.", "rates": {"about": "Rates are by transition-state theory, from each named method's energies on r²SCAN+rVV10's structures, with a value for each temperature. The spread is the range of the methods' logarithms. rev-vdW-DF2 and optB88-vdW are close kin, so their agreement shows little. Gases are ideal, with their translation, rigid rotation, symmetry number and spin. Calculated vibrations are r²SCAN+rVV10's harmonic ones, of the whole molecule and of the surface's light atoms that it engages. A small imaginary one counts as real, and any under 50 cm⁻¹ is raised to that. Every site is taken to cover 0.2 nm², to match the calculated one, to ignore its neighbours and to trap each molecule that strikes it while it's empty. Desorption follows from that by detailed balance. “At once” marks a constant over kT/h, about 10¹³ s⁻¹, where this theory fails and no spread is given. A reaction's rate is how fast an unreacted site is converted for good, if that were its only reaction. A product can fall back until its by-product leaves, or until a further step uses it up, which is assumed to take a second. Only the time that a site spends unreacted is counted, so a rate can exceed that step's. An H atom that splits off an arriving molecule on a metal is assumed not to return. The rate includes the wait for a molecule, so it can't exceed the collisions, and methods that all reach that limit may still differ on the barrier. Tunnelling, other conformers and a weakly bound molecule's free gliding are left out, so the spread isn't the whole error. These are single steps on an ideal face, and not rates of growth.", "celsius": [150, 250, 350], "pressures_Pa": {"precursor": 10, "co-reactant": 100}}, "surfaces": {"Ru(0001)": {"is": "bare Ru(0001)", "work_function_eV": {"r²SCAN+rVV10": 5.15}}, "H-terminated SiC": {"is": "4H-SiC(0001), with one H on each top Si atom", "note": "It ends on a hexagonally stacked bilayer, which is one of this polytype's two sorts of terrace.", "slab's_band_edges_from_the_vacuum_eV": {"r²SCAN+rVV10": {"highest_filled": -6.14, "lowest_empty": -3.3}, "HSE06-D3(BJ)": {"highest_filled": -6.51, "lowest_empty": -3.08}}}}, "precursor_on_the_clean_surfaces": {"Ru(0001)": {"cell": "1.01 nm², 64 atoms before the gas, 3×3 k-points and 510 eV", "doubts": ["Some of these results are doubtful; see the notes after them."], "whole_molecule": {"held_by": "3 bonds between its Ru and the face's Ru and 6 bonds between its C and the face's Ru", "shortest_distances_Å": {"its Ru to the face's Ru": 2.47, "its C to the face's Ru": 2.13}, "its_most_stretched_bond": "Ru–C, by 111%", "bader_charge_of_the_bound_molecule_e": -0.47, "binding_energy_eV": {"r²SCAN+rVV10": -2.71, "rev-vdW-DF2": -2.33, "optB88-vdW": -2.21, "spread": "0.50 eV (18%)"}, "vibrations": "calculated"}, "fastest_reaction_by_r²SCAN+rVV10_at_250_C": {"equation": "RuCp₂ → C₁₀H₉Ru* + H*, by C–H scission", "doubts": ["Some of these results are doubtful; see the notes after them."], "sort": "scission of one of its C–H bonds", "lengths_at_its_top_Å": {"C–H, parting": 1.55}, "bader_charge_of_the_gas's_atoms_at_its_end_e": -0.76, "vibrations": "calculated", "log10_prefactor_per_second_at_250_C": 12.5, "notes_on_the_results": {"doubts": ["By r²SCAN+rVV10 at 250 °C its H could return within a second, so its rate holds only if that H is carried off."]}}, "log10_rate_of_the_fastest_reaction_per_site_per_second": {"r²SCAN+rVV10": [4.2, 4.2, 4.1], "rev-vdW-DF2": [4.2, 4.2, 4.1], "optB88-vdW": [4.2, 4.2, 4.1], "spread": [0.0, 0.0, 0.0]}, "notes_on_the_results": {"doubts": ["The bound molecule comes within 2.9 Å of its periodic image, so its energy includes that contact.", "The bound molecule has a bond far longer than in the gas (Ru–C, by 111%), so it's only loosely called whole. Its binding, and the barriers that count from it, are those of a molecule that has already opened or partly come apart."]}}, "H-terminated SiC": {"cell": "0.98 nm², 120 atoms before the gas, 1×1 k-points and 510 eV", "whole_molecule": {"held_by": "no bond or hydrogen bond, going by distances", "shortest_distances_Å": {"its H to the face's H": 2.42}, "bader_charge_of_the_bound_molecule_e": -0.01, "binding_energy_eV": {"r²SCAN+rVV10": -0.4, "rev-vdW-DF2": -0.38, "optB88-vdW": -0.52, "HSE06-D3(BJ)": -0.54, "ωB97M-V": -0.51, "spread": "0.16 eV (40%)"}, "vibrations": "calculated", "desorption": {"log10_rate_constant_per_second": {"r²SCAN+rVV10": [12.6, "at once", "at once"], "rev-vdW-DF2": [12.8, "at once", "at once"], "optB88-vdW": [11.1, 12.1, 12.7], "HSE06-D3(BJ)": [10.9, 11.9, 12.6], "ωB97M-V": [11.3, 12.2, 12.8], "spread": [1.9, null, null]}}}, "fastest_reaction_by_r²SCAN+rVV10_at_250_C": {"equation": "Si–H* + RuCp₂ → Si–Ru(C₅H₅)* + CpH", "doubts": ["Some of these results are doubtful; see the notes after them."], "sort": "exchange of its C₅H₅ with the face's Si–H", "lengths_at_its_top_Å": {"Si–H, parting": 2.66, "H–C, forming": 1.52, "Ru–Si, forming": 2.57}, "reaction_energy_with_the_by_product_in_the_gas_eV": {"r²SCAN+rVV10": 1.66, "rev-vdW-DF2": 1.54, "optB88-vdW": 1.5, "HSE06-D3(BJ)": 1.44, "ωB97M-V": 1.7, "spread": "0.26 eV (16%)"}, "desorption_barrier_of_the_by_product_eV": "The products lie under 0.1 eV higher apart than where the path ended, which may be a strained state.", "vibrations": "calculated", "log10_prefactor_per_second_at_250_C": 13.0, "notes_on_the_results": {"doubts": ["A stretch of its way has no located saddle, and a higher one may lie there."]}}, "log10_rate_of_the_fastest_reaction_per_site_per_second": {"r²SCAN+rVV10": [-31.8, -25.6, -21.3], "rev-vdW-DF2": [-30.9, -24.9, -20.7], "optB88-vdW": [-28.8, -23.1, -19.3], "HSE06-D3(BJ)": [-31.2, -25.1, -20.9], "ωB97M-V": [-35.1, -28.3, -23.6], "spread": [6.3, 5.2, 4.3]}}}, "co_reactant_on_the_clean_surface": {"Ru(0001)": {"cell": "1.01 nm², 64 atoms before the gas, 3×3 k-points and 510 eV", "doubts": ["Some of these results are doubtful; see the notes after them."], "whole_molecule": {"held_by": "2 bonds between its H and the face's Ru", "shortest_distances_Å": {"its H to the face's Ru": 1.7}, "its_most_stretched_bond": "H–H, by 28%", "bader_charge_of_the_bound_molecule_e": -0.07, "binding_energy_eV": {"r²SCAN+rVV10": -0.68, "rev-vdW-DF2": -0.51, "optB88-vdW": -0.43, "spread": "0.25 eV (37%)"}, "vibrations": "calculated", "desorption": {"log10_prefactor_per_second_at_250_C": 14.7, "log10_rate_constant_per_second": {"r²SCAN+rVV10": [7.1, 8.5, 9.5], "rev-vdW-DF2": [9.1, 10.2, 10.9], "optB88-vdW": [10.1, 11.0, 11.6], "spread": [3.0, 2.5, 2.1]}}}, "fastest_reaction_by_r²SCAN+rVV10_at_250_C": {"equation": "H₂ → H* + H*", "doubts": ["Some of these results are doubtful; see the notes after them."], "sort": "scission of its H–H bond", "lengths_at_its_top_Å": {"H–H, parting": 1.17}, "bader_charge_of_the_gas's_atoms_at_its_end_e": -0.56, "barrier_eV": {"r²SCAN+rVV10": 0.02, "rev-vdW-DF2": 0.03, "optB88-vdW": 0.04, "spread": "0.02 eV"}, "top_eV": {"r²SCAN+rVV10": -0.66, "rev-vdW-DF2": -0.48, "optB88-vdW": -0.38, "spread": "0.28 eV (42%)"}, "reaction_energy_eV": {"r²SCAN+rVV10": -1.38, "rev-vdW-DF2": -1.17, "optB88-vdW": -1.04, "spread": "0.34 eV (25%)"}, "vibrations": "calculated", "notes_on_the_results": {"doubts": ["By r²SCAN+rVV10 at 250 °C its H could return within a second, so its rate holds only if that H is carried off."]}}, "log10_rate_of_the_fastest_reaction_per_site_per_second": {"r²SCAN+rVV10": [6.3, 6.2, 6.2], "rev-vdW-DF2": [6.3, 6.2, 6.2], "optB88-vdW": [6.3, 6.2, 6.2], "spread": [0.0, 0.0, 0.0]}, "notes_on_the_results": {"doubts": ["The bound molecule has a bond far longer than in the gas (H–H, by 28%), so it's only loosely called whole."]}}}, "comparison": {"about": "These are calculated steps on ideal slabs, and no forecast of whether or where a film grows, even where the methods agree. A rule that we built on such steps called 22 of 50 published cases of selective deposition rightly (44%), where always saying “no selectivity” gets 25. What follows comes from the same states as the rates above. The precursor's uptake is how often an empty site gains it for at least a second. Where the bound molecule stays that long, every collision is assumed to count, less any that a calculated saddle before that state turns back. Otherwise it's the collisions times the chance of its likeliest reaction that leaves its central atom there. It has a range where a product can fall back or carry that atom off, or where the whole molecule, if it ignored its neighbours, would fill most sites but leaves within a second, as the further step that uses that state up takes a second or no time. Where r²SCAN+rVV10 has a by-product leave within that second, its calculated exit is the further step, and gives no range.", "log10_of_the_precursor's_uptake_on_Ru(0001)_over_that_on_H-terminated SiC": {"r²SCAN+rVV10": [36.0, 29.8, 25.5], "rev-vdW-DF2": [35.2, 29.0, 24.9], "optB88-vdW": [33.0, 27.3, 23.4], "spread": [3.0, 2.5, 2.1]}, "at_250_C": "By r²SCAN+rVV10, on Ru(0001) the precursor binds by 2.7 eV and stays, and is assumed to be taken up at every collision, which is an upper limit, as any barrier on its way in is left out. On Ru(0001) its bound state already has a bond far longer than in the gas, and so is partly reacted. On H-terminated SiC the precursor is taken up by reacting (Si–H* + RuCp₂ → Si–Ru(C₅H₅)* + CpH), at under 10^-10 s⁻¹. On H-terminated SiC part of that reaction's way has no calculated top, so the rate may be too high. Its calculated uptake is at least tenfold faster on Ru(0001) by all 3 methods."}}